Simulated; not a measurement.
{"subject": "Segregation of Zn to the coincidence interface of Mo(110) with Al-terminated α-Al2O3(0001)", "series": ["Guests at the coincidence interface of Mo(110) with Al-terminated α-Al2O3(0001), in which the guest changes", "Zn at the interfaces of Mo (bcc), in which the other material or the faces that meet changes"], "method": "Plane-wave PAW r²SCAN, at a cutoff of 540 eV, with no spin–orbit coupling, zero-point energy or entropy. The periodic cell has 150 sites and one guest for every 0.77 nm² of the interface, 8.2 Å from its images. Its size is fixed, and its second interface, whose atoms are held, is 13.8 Å away across the Mo. The learned potential PET-MAD proposed forms at the interface from 34 starts. r²SCAN relaxed 8 of those forms, mostly the likeliest to be lowest. The perfect crystal, in a cell of 128 sites, was searched likewise. The starts had the guest both on sites and in holes, and an atom that it replaces goes to the perfect crystal. A guest beside a vacancy wasn't tried, and a large one may lie lower there. Nor was it tried on the sites of the Al2O3 or inside that, where it may lie lower. Relaxations ran to 0.015 eV/Å, looser than the program's default, on 5 k-points with a Gaussian smearing of 0.25 eV. Each energy is a single point on 31 k-points, at a smearing of 0.15 eV, with a search for lower electronic states, extrapolated to no smearing. In those the program solves a few k-points and interpolates to the rest, which isn't its default, and the search's trials take a coarser mesh. The other cells' meshes are about as dense. The other methods are such single points on r²SCAN's lowest structures, scaled to their own volume of Mo: PBEsol (510 eV, lengths × 0.9932) and RPBE (510 eV, lengths × 1.008). Neighbours are an element's atoms up to 1.25 times as far as its nearest. A segregation energy is a form's energy less that of the guest's lowest form in the perfect crystal, so a negative one means that the interface binds it. Whether the guest would dissolve or precipitate isn't tested.", "known_errors": "In our tests on 6 cases at interfaces, twice the area moved the lowest segregation energy by 0.04 eV on average (8% of the mean size, and at most 0.11 eV), and the change in the work of separation by 0.07 eV on average (8% of the mean size, and at most 0.18 eV). Harder searches on other potentials found a form over 0.05 eV lower, in the bulk or at the interface, in none of 20 random cases, and on the faces in 4 of 20. None of those tests had a compound wire or SiO2. ", "lab_check": "Too few measurements could be compared to pass or fail our segregation energies at interfaces. Against the only one, a loosely measured enthalpy at Al's interface with Al₂O₃, r²SCAN bound the guest too weakly, by 57% of the measured size.", "clean_interface": {"method": "r²SCAN", "surface_cells_of_wire_and_partner": [11, 4], "angle_between_their_shortest_lattice_vectors_deg": 7.1, "wire_strain_percent": 0, "partner_principal_strains_percent": [2.4, -3.9], "wire_thickness_A": 13.8, "partner_thickness_A": 10.2, "wire_atoms_in_a_full_layer": 11, "wire_atoms_added_at_the_interface": 4, "wires_outer_layers": [{"atoms": 4, "spacing_from_the_partners_first_layer_A": 0.72}, {"atoms": 11, "spacing_from_the_partners_first_layer_A": 2.68}], "pairs_across_the_interface": {"Mo-Al": {"shortest_A": 2.71, "within_3.3_A": {"pairs_per_nm2": 31.1, "mean_A": 3.03}}, "Mo-O": {"shortest_A": 1.98, "within_2.64_A": {"pairs_per_nm2": 14.2, "mean_A": 2.2}}}, "work_of_separation_J_m2": 2.13, "parted_face": "The faces keep the interface's own arrangement or number of atoms, so they aren't both perfect.", "work_of_adhesion_against_a_perfect_face_J_m2": 1.45, "work_of_parting_one_layer_within_the_wire_J_m2": 5.92, "found_by": "learned potentials' searches over translations and the number of the wire's atoms, with the lowest forms relaxed in r²SCAN. The orientation and termination were chosen, and the interface was kept sharp.", "works_between_the_materials": "They're of this form in a slab with the oxide's far face bare, since a second interface raises them."}, "in_the_perfect_crystal": [{"form": "in place of Mo", "r²SCAN": {"site_without_the_guest": {"neighbours": "14 Mo at a mean 2.91 Å", "Voronoi_volume_A3": 15.6}, "guest_to_neighbours_A": {"Mo": [2.76, 2.76, 2.76, 2.76, 2.76, 2.76, 2.76, 2.76, 3.11, 3.11, 3.11, 3.11, 3.11, 3.11]}, "guest_Voronoi_volume_A3": 15.9, "largest_move_of_the_host_A": 0.04, "guest_Bader_charge_e": -0.14}}], "at_the_interface": [{"form": "interstitial, 0.2 Å from the plane, towards the Al2O3", "such_places_per_nm2": 1.3, "r²SCAN": {"nearest_site_of_the_clean_cell_A": 1.92, "guest_to_neighbours_A": {"O": [1.95], "Mo": [2.44, 2.6, 2.75, 2.93, 2.94, 3.0], "Al": [2.49, 2.74, 2.98]}, "guest_Voronoi_volume_A3": 14.1, "largest_move_of_the_host_A": 0.22, "guest_Bader_charge_e": -0.08}}, {"form": "in place of Mo, 0.4 Å from the plane, towards the Al2O3", "such_places_per_nm2": 1.3, "r²SCAN": {"site_without_the_guest": {"neighbours": "3 O at a mean 2.23 Å, 5 Mo at a mean 2.74 Å and 4 Al at a mean 3.03 Å", "Voronoi_volume_A3": 13.7}, "guest_off_that_site_A": 0.34, "guest_to_neighbours_A": {"O": [1.98, 2.04], "Mo": [2.67, 2.67, 2.93, 3.0, 3.08]}, "guest_Voronoi_volume_A3": 14.2, "largest_move_of_the_host_A": 0.19, "segregation_energy_eV": -0.69}}, {"form": "in place of Mo, 1.6 Å from the plane", "such_places_per_nm2": 1.3, "r²SCAN": {"site_without_the_guest": {"neighbours": "10 Mo at a mean 2.88 Å, 2 Al at a mean 3.09 Å and 1 O at a mean 3.49 Å", "Voronoi_volume_A3": 17.3}, "guest_to_neighbours_A": {"Mo": [2.75, 2.75, 2.76, 2.77, 2.8, 2.8, 3.01, 3.09, 3.1, 3.14], "Al": [2.94, 3.25], "O": [3.39]}, "guest_Voronoi_volume_A3": 17.9, "largest_move_of_the_host_A": 0.08, "guest_Bader_charge_e": -0.33, "segregation_energy_eV": -0.65}}, {"form": "in place of Mo, 0.4 Å from the plane, towards the Al2O3", "such_places_per_nm2": 1.3, "r²SCAN": {"site_without_the_guest": {"neighbours": "3 O at a mean 2.20 Å, 4 Mo at a mean 2.66 Å and 5 Al at a mean 3.08 Å", "Voronoi_volume_A3": 13.8}, "guest_off_that_site_A": 0.31, "guest_to_neighbours_A": {"O": [1.98, 2.18], "Mo": [2.56, 2.71, 2.77, 2.92], "Al": [2.61, 2.84, 2.91]}, "guest_Voronoi_volume_A3": 14.3, "largest_move_of_the_host_A": 0.15, "guest_Bader_charge_e": 0.33, "segregation_energy_eV": -0.58}}, {"form": "interstitial, 0.2 Å from the plane, towards the Al2O3", "such_places_per_nm2": 1.3, "r²SCAN": {"nearest_site_of_the_clean_cell_A": 1.93, "guest_to_neighbours_A": {"O": [1.94], "Mo": [2.46, 2.51, 2.85, 2.91], "Al": [2.49, 2.6, 3.01, 3.07]}, "guest_Voronoi_volume_A3": 14.1, "largest_move_of_the_host_A": 0.23, "guest_Bader_charge_e": -0.17, "segregation_energy_eV": -0.55}}, {"form": "in place of Mo, 1.6 Å from the plane", "such_places_per_nm2": 1.3, "r²SCAN": {"site_without_the_guest": {"neighbours": "11 Mo at a mean 2.89 Å and 1 Al at a mean 3.07 Å", "Voronoi_volume_A3": 17.7}, "guest_to_neighbours_A": {"Mo": [2.75, 2.77, 2.78, 2.81, 2.81, 2.84, 2.97, 2.99, 3.1, 3.18, 3.21], "Al": [3.01], "O": [3.58, 3.92, 3.94]}, "guest_Voronoi_volume_A3": 18.4, "largest_move_of_the_host_A": 0.1, "guest_Bader_charge_e": -0.23, "segregation_energy_eV": -0.54}}, {"form": "in place of Mo, 0.3 Å from the plane, towards the Al2O3 (the tightest site)", "such_places_per_nm2": 1.3, "r²SCAN": {"site_without_the_guest": {"neighbours": "3 O at a mean 2.22 Å, 6 Mo at a mean 2.71 Å and 4 Al at a mean 2.88 Å", "Voronoi_volume_A3": 12.4}, "guest_to_neighbours_A": {"O": [2.14, 2.16], "Mo": [2.55, 2.57, 2.71, 2.75, 2.9, 2.95], "Al": [2.61, 2.74, 2.83]}, "guest_Voronoi_volume_A3": 13.0, "largest_move_of_the_host_A": 0.2, "guest_Bader_charge_e": 0.15, "segregation_energy_eV": -0.43}}, {"form": "in place of Mo, 1.6 Å from the plane (the roomiest site)", "such_places_per_nm2": 1.3, "r²SCAN": {"site_without_the_guest": {"neighbours": "11 Mo at a mean 2.89 Å, 1 Al at a mean 3.18 Å and 4 O at a mean 4.09 Å", "Voronoi_volume_A3": 17.9}, "guest_to_neighbours_A": {"Mo": [2.73, 2.75, 2.75, 2.78, 2.79, 2.82, 2.96, 2.99, 3.16, 3.3, 3.31], "Al": [3.1], "O": [3.51, 3.91, 4.14, 4.25]}, "guest_Voronoi_volume_A3": 18.6, "largest_move_of_the_host_A": 0.09, "guest_Bader_charge_e": -0.23, "segregation_energy_eV": -0.19}}], "cohesion": {"method": "The cell is parted between its two materials by 13 Å of vacuum, with a dipole correction, and relaxed. The change in the work of separation is the guest's energy on the faces less that in its lowest form at the interface (Rice and Wang's measure), so a positive one strengthens it and a negative one embrittles it. This is ideal brittle parting, with no plasticity, and it matters only as far as the guest gathers there. r²SCAN relaxed 3 of the potential's forms on the faces. Places that would also send a loosely bound Mo atom of the face to the perfect crystal aren't counted. The two materials stay joined at the cell's second interface.", "lab_check": "This sort missed its lab check, of the sign of a guest's effect on adhesion. With the guest in the lowest form that counted on either face, r²SCAN (in some cases r²SCAN+rVV10) had the right sign in 12 of 13 cases where it lowers a measured adhesion, and in 6 of 11 where it raises one (3 of 11 before we found values on oxides' faces unsound, and stopped counting them). With the guest kept on the wire's face those were 9 of 13 and 9 of 11. Most of the measurements are loose, and a bare face can be far more reactive than a real one.", "with_the_guest_on_the_face_of_the_wire": {"form": "added, 0.2 Å beyond the outermost plane of the face of Mo, which is only of adatoms", "r²SCAN": {"guest_to_neighbours_A": {"Mo": [2.67, 2.73, 2.77, 2.83, 2.84, 2.87, 3.2]}, "largest_move_of_the_host_A": 0.2, "guest_Bader_charge_e": -0.21, "change_in_work_function_eV": 0.25, "segregation_energy_eV": -1.66}, "at_this_coverage": {"r²SCAN": {"J_m2": -0.09, "percent_of_the_clean_work": -4.4}}}, "with_the_guest_on_the_face_of_the_other_material": "No value is given. In this cell a guest there can trade electrons with the wire, through the second interface, which it couldn't once they were parted. "}, "structure": {"about": "The lowest form at the interface, relaxed in r²SCAN, in Å, from the guest outwards. The interface is normal to z.", "cell": [[6.367, 5.145, 0.0], [-5.457, 7.718, 0.0], [0.177, 0.092, 24.071]], "atoms": "Zn 0.00 0.00 0.00; O 0.04 -0.61 1.85; Mo 1.00 1.10 -1.93; Al -0.53 -2.20 1.05; Mo -0.90 -1.60 -1.84; Al 1.13 2.34 0.88; Mo -1.82 1.00 -1.81; O -0.36 2.18 1.81; Mo -2.82 -0.78 0.15; O 2.10 1.07 1.74; Mo 2.93 -0.11 0.19; Al -0.91 0.73 2.74; Mo 1.87 -1.56 -1.76; O -2.51 0.50 1.83; O 2.39 -1.70 1.71; Al 1.53 -0.42 3.03; O -2.18 -2.15 1.76; Al -3.27 1.89 0.90; O 0.28 -3.54 1.79; Mo -0.02 3.59 -1.80; Mo 0.02 -0.28 -4.04; O 0.52 0.88 3.96; Mo 3.68 1.06 -1.83; O -1.48 -0.66 3.97; Al -3.02 -0.99 3.10; Mo -3.70 -1.58 -1.92; Al 3.46 -2.78 0.60; Mo 0.03 -4.11 -1.85; O 0.99 -1.97 3.94; Al 1.78 -3.15 2.73; O -2.64 3.44 1.62; O 1.88 3.94 1.67; Al -1.17 3.42 2.98; O -1.76 1.92 3.90; Al 3.60 1.45 2.73; Mo -0.90 2.29 -4.09; Mo -2.71 3.56 -1.89; O 4.53 0.23 1.79; Mo -2.69 -0.26 -4.07; Mo 2.73 -0.29 -4.06; Mo -4.46 1.04 -1.88; O 3.07 -0.01 3.94; Mo 1.82 2.31 -4.11; Mo 0.92 -2.84 -4.09; Mo 0.94 5.00 0.10; O -0.54 4.85 1.68; Mo 4.56 -1.56 -1.87; Mo -1.80 -2.85 -4.08; Al -0.61 -2.05 4.85; O 2.77 2.59 3.90; Al -0.85 0.69 5.33; O -4.94 1.58 1.69; Mo -0.85 -5.43 0.12; O -1.34 -3.56 3.97; O 0.35 3.85 3.92; Al 1.20 2.44 4.80; O -4.06 0.27 3.94; Al -0.34 -4.83 3.05; O 3.25 -2.98 3.91; Mo -3.62 2.31 -4.06; Al 0.85 5.25 2.80; Al -3.33 1.81 4.81; O 1.26 -4.55 3.90; Mo 3.64 -2.86 -4.05; O -0.01 -0.73 6.12; Al 3.92 -1.42 4.80; Mo 0.91 4.87 -4.08; Mo 0.92 0.99 -6.29; Al 1.87 -3.16 5.32; O -0.19 2.24 6.08; Mo -0.91 -1.57 -6.28; O 2.08 1.22 6.13; Mo -1.81 1.01 -6.28; O -2.47 0.60 6.10; Al 3.69 1.33 5.35; Mo 1.81 -1.57 -6.27; Mo -0.90 -5.42 -4.06; O 2.55 -1.62 6.13; O -2.02 -2.27 6.13; O 5.50 -1.27 3.90; O 0.25 -3.28 6.13; Mo -0.01 3.57 -6.29; Al 1.51 -0.39 7.17; Mo 3.65 1.00 -6.29; O 1.83 3.79 6.09; O -2.73 3.18 6.11; Mo -3.64 -1.57 -6.30; Mo 0.01 -4.14 -6.29; Al 0.97 5.20 5.37; O 4.54 -0.05 6.15; Mo -2.73 3.57 -6.29; Al -0.59 -2.11 7.43; Mo -4.55 1.01 -6.29; Al -3.04 -1.02 7.15; Al 1.22 2.37 7.39; O -4.73 1.61 6.10; Mo 4.55 -1.57 -6.29; O -0.65 5.11 6.12; Al -1.19 3.51 7.14; Al -3.30 1.75 7.38; O 0.66 0.86 8.20; O -1.57 -0.84 8.27; Mo -0.01 -0.29 -8.51; O 0.94 -1.82 8.29; Al 3.98 -1.44 7.43; Al -0.28 -4.85 7.16; O -1.78 2.10 8.26; Mo -0.92 2.27 -8.52; O 2.99 -0.23 8.35; Al -0.94 0.69 8.83; Mo -2.74 -0.30 -8.51; Mo 2.72 -0.29 -8.51; O 0.29 3.67 8.19; Mo 1.82 2.27 -8.51; Mo 0.90 -2.87 -8.51; O -3.85 0.25 8.21; O -1.14 -3.60 8.29; O 2.71 2.70 8.31; Mo -1.82 -2.87 -8.51; O 3.49 -2.94 8.34; Mo -3.64 2.27 -8.51; Al 1.85 -3.21 8.84; O 1.22 -4.72 8.26; Al 3.61 1.32 8.86; Mo 3.63 -2.86 -8.50; Mo 0.90 4.85 -8.51; O 5.51 -1.10 8.31; Mo -0.92 -5.45 -8.52; Al 0.91 5.18 8.83; Mo 0.91 0.98 -10.77; Mo -0.94 -1.57 -10.71; Mo -1.85 0.98 -10.78; Mo 1.83 -1.59 -10.72; Mo 0.16 -0.21 11.25; Mo -0.04 3.53 -10.69; Mo 3.64 0.98 -10.78; Mo -2.61 -0.24 11.12; Mo -3.63 -1.61 -10.74; Mo -0.75 2.37 11.20; Mo 2.87 -0.24 11.12; Mo -0.02 -4.18 -10.73; Mo 2.00 2.38 11.14; Mo -2.74 3.56 -10.76; Mo -1.60 -2.81 11.22; Mo -4.55 1.00 -10.72; Mo 1.06 -2.76 11.33; Mo 4.51 -1.58 -10.76; Mo -3.53 2.35 11.14; Mo 3.78 -2.83 11.08; Mo -0.74 -5.46 11.08; Mo 1.05 4.90 11.41"}, "run_times": ["relaxations with the learned potential PET-MAD, which propose the guest's sites, 3 runs (128 to 150 atoms): 49 to 232 s each on 16 vCPUs (AMD EPYC, Intel Xeon).", "r²SCAN relaxation, 16 runs (128 to 151 atoms): 162 to 1,422 s each on 8 vCPUs (AMD EPYC, Intel Xeon).", "r²SCAN single point, with a search for lower electronic states, in the DFT code, 2 runs (128 to 150 atoms): 38 to 55 s each on one H200.", "r²SCAN single point, with a search for lower electronic states, in the DFT code, 2 runs (128 to 150 atoms): 718 to 1,016 s each on 16 vCPUs (AMD EPYC, Intel Xeon).", "PBEsol stresses of the perfect crystal, for its lattice, in the DFT code (1 atoms): 5 s on 16 vCPUs (AMD EPYC).", "PBEsol single point, with a search for lower electronic states, in the DFT code, 4 runs (128 to 151 atoms): 23 to 35 s each on one H100.", "PBEsol single point, with a search for lower electronic states, in the DFT code, 3 runs (128 to 150 atoms): 30 to 36 s each on one H200.", "RPBE stresses of the perfect crystal, for its lattice, in the DFT code (1 atoms): 4 s on 16 vCPUs (AMD EPYC).", "RPBE single point, with a search for lower electronic states, in the DFT code, 4 runs (128 to 151 atoms): 20 to 37 s each on one H100.", "RPBE single point, with a search for lower electronic states, in the DFT code, 3 runs (128 to 150 atoms): 22 to 30 s each on one H200.", "r²SCAN single point, with a search for lower electronic states, in the DFT code, 10 runs (150 to 151 atoms): 39 to 72 s each on one H100.", "r²SCAN relaxation (150 atoms): 20 s on one H200.", "r²SCAN relaxation, 4 runs (150 to 151 atoms): 17 to 35 s each on one H100."]}